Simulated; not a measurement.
{"formula": "EuMn7O12", "space_group": "Im-3", "property": "Mössbauer parameters", "of": {"nucleus": "151Eu"}, "method": {"name": "r²SCAN", "program": "dft", "known_error": "In our tests its isomer shifts missed 26 measured ones by 1.3 mm/s on average, of a range of 14."}, "notes": ["The parameters are for atoms at rest. Velocities are for the γ ray of 21.54 keV. They are calculated without the U, on the structure and in the magnetic order that r²SCAN+U gave. The coupling is eQVzz, for the ground level's tabulated quadrupole moment Q of +903 mb (Stone, IAEA, INDC(NDS)-0833, 2021).", "The isomer shift is against EuF₃, from the density at the nucleus by a straight line that is fitted to the measured shifts of 26 sites. It spreads the shifts of Eu(II) about half as widely again as they are measured. For Eu(III) it has held only in oxides and a fluoride. Beside Cl and Br, r²SCAN left that ion partly divalent, and its shift 4 mm/s too low. We haven't compared this nucleus's calculated couplings with measured ones.", "Spin–orbit coupling is left out, which can move the gradients at and beside Eu. In our tests it moved some heavy elements' by next to nothing, and Bi's in Bi₂Se₃ by over half.", "The gradients are those of the magnetic state, whose order, uneven filling of the orbitals or slight distortion can give a site a gradient or an asymmetry that the structure's symmetry forbids.", "In a metal, Eu that is really trivalent or of intermediate valence can come out too nearly divalent, with a shift that is several mm/s too low.", "The remaining notes are on the crystal's structure and ground state.", "r²SCAN puts Eu's filled 4f levels too high, which narrows the gap of a compound of divalent Eu or closes it, and its volume can be 5% too small. It also binds trivalent Eu too weakly, by about 0.6 eV for each Eu atom beyond its usual error, in our test against measurement.", "r²SCAN+U can choose the wrong magnetic order, or give one to a crystal that really has none."], "caution": "The crystal's structure or ground state is in some doubt; see the notes after the results.", "structure": {"cell": {"a": 7.443}, "sites": [["Eu", "2a", 0, 0, 0], ["Mn", "6b", 0, 0.5, 0.5], ["Mn", "8c", 0.25, 0.25, 0.25], ["O", "24g", 0, 0.1767, 0.3087]], "relaxed_in": "r²SCAN+U (U = 1.7 eV on Mn)", "starting_structure": "a calculated one from the Open Quantum Materials Database"}, "values": {"sites": {"Eu": {"isomer_shift_mm_per_s": -6.7, "quadrupole_coupling_mm_per_s": null}}}, "ground_state": {"method": "r²SCAN+U", "program": "dft", "energy_above_hull_meV_per_atom": 6, "magnetic_order": "ferromagnetic", "kind_of_order_is_decided_in_this_method": false}, "notes_on_the_results": {"notes": ["At Eu the calculation gives a quadrupole coupling eQVzz of −4.18 mm/s, from Vzz = −3.33 along ⟨100⟩ and η = 0.85, with Vzz in 10²¹ V/m².", "No quadrupole coupling is given as a value, since the f shell isn't half full, and this calculation can't be relied on for which of its orbitals are filled.", "No hyperfine field is given, since in our tests at Eu and Gd its contact part was 3 to 8 times the whole measured field.", "The structure's symmetry would allow no gradient at Eu, but the calculated crystal lies slightly off that symmetry, by too little to be shown.", "The remaining notes are on the crystal's structure and ground state.", "Its Eu has a moment of about 6 μB, which marks it as trivalent, or nearly so. The real trivalent ion has no moment in its ground state, since its orbital moment, which is left out here, cancels its spin. r²SCAN+U also puts its one empty majority-spin 4f level at or just above the Fermi level, which closes any real gap or makes it far too narrow.", "The magnetic order is undecided, since the states that were compared may fill their orbitals differently.", "The electrons with a U may settle in several states, and this is the lowest that a search found in this cell.", "The crystal comes out as a metal with its U, which suits insulators: a U favours moments, and an order of charges or orbitals that would open a gap can be missed."]}, "run_times": {"this_property": ["r²SCAN single point (20 atoms, 45 k-points, spin-polarised): 73 s on 4 vCPUs (AMD EPYC).", "r²SCAN single point (20 atoms, 500 k-points, spin-polarised): 82 s on 16 vCPUs (AMD EPYC).", "r²SCAN single point with electric field gradients, 2 runs (20 atoms, spin-polarised): 81 s (500 k-points) and 2.4 min (864 k-points) on 16 vCPUs (AMD EPYC).", "Together these used 86 vCPU-minutes."]}}